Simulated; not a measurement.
{"subject": "Diffusion of one Sb adatom at an A step (with a square microfacet) of Co(0001)", "series": ["Adatoms at an A step (with a square microfacet) of Co(0001), in which the adatom changes", "Sb adatoms at an A step (with a square microfacet) of metals' close-packed faces, in which the substrate's metal changes"], "substrate": "The cell has Co₁₀₈ and one adatom, in 7.55 × 17.90 Å at 90°, and is 24.5 Å high. It was cut from the hcp crystal (a = 2.516 Å in RPBE, and r²SCAN+rVV10's c/a of 1.626), with close-packed rows along x, and its lowest 54 atoms are held. The slab is the vicinal (1 0 -1 8) face, whose straight steps have no kinks and lie only four or five rows apart. In RPBE the slab's moments of over 0.3 μB are all parallel. The clean slab was relaxed in each semilocal method, also from one random shake, which found nothing lower by over 0.02 eV. No other reconstruction was tried, whatever the real face does.", "method": {"RPBE": "Plane-wave PAW in the DFT code, with a cutoff of 420 eV (the middle of a smooth one), 4 × 2 k-points shifted off Γ, Gaussian smearing of 0.15 eV extrapolated to zero, and a dipole correction. Spin is collinear, with a free moment. Each site and saddle is converged to 0.03 eV/Å on DFT's own forces, and each saddle's DFT curvature along its path is negative or nearly zero, unless a doubt says otherwise. Forces had an SCF tolerance of 1e-6 eV an atom, which is looser than the default. Each energy had the default, and the program's search for lower electronic states. In a magnetic slab that search keeps the order of the slab's moments.", "r²SCAN+rVV10": "Converged in the same way at its own lattice constant (-2.1%), with a cutoff of 510 eV. RPBE's points didn't give its barriers, so it had a search of its own, from those paths.", "search": "The learned potential PET-OMat-S v1.0.0, corrected to this case's 31 RPBE points, proposed the structures. From 16 unlike places it found 5 sites and traced 3 paths between sites, and 1 exchange with one surface atom, of which DFT followed the lowest if it came within about 0.6 eV of the hops. Every energy here is DFT's, but which sites a saddle joins, and the stability of each point in other directions, rest on that corrected potential.", "left_out": "The energies have no zero-point or thermal part, and no spin–orbit coupling. The cell is neutral, and the surface has no defects but those named."}, "known_errors": ["Against 5 measured barriers along steps, r²SCAN+rVV10's median error is 35% (0.27 eV), and against 10 measured Ehrlich–Schwoebel barriers it is 0.15 eV (120% of their mean size), with 0.68 eV the worst. PBEsol's are 39% and 136%, and RPBE's 30% and 98%. Always guessing the median measured value would err by 18% and 0.05 eV (44%), so both miss our marks. It was noticed afterwards that one measured descent probably counts from a trap at the step's brink. Counted so, r²SCAN+rVV10's median error falls to 0.10 eV (85%), which still misses. Real steps have kinks, at which descent can be easier. On flat faces, mostly of metals, r²SCAN+rVV10's barriers have a median error of 26% against 87 measurements, which misses our mark of 20%.", "Against 26 measured adsorption energies of metal atoms, nearly all on metals, r²SCAN+rVV10's median error is 26% (0.53 eV; always guessing the measured median gives 15%), and it binds too strongly in 21. That misses our mark of 10%.", "A harder search from other starts, begun on another potential, was made for 7 random cases of this sort (1 slower one had not ended, and may do worse). It changed none of 27 barriers by over 0.03 eV, and 1 more had a value in only one of the searches. Rearranged structures are only met by chance, and it met one over 0.1 eV below the usual search's lowest in none of those cases.", "In 4 random cases at steps, one more layer with a finer k-mesh and more vacuum changed barriers by a mean of 0.02 eV (4% of their mean size) and at most 0.05 eV, and adsorption energies by a mean of 0.01 eV (1% or less of their mean size) and at most 0.01 eV. It changed one case's Ehrlich–Schwoebel barriers by more, from +0.09 to -0.06 eV by a hop, and from -0.07 to -0.16 by exchange. Wider terraces weren't tried. "], "meanings": "An adsorption energy is from the clean slab and the free atom, and is negative where the atom binds. The terrace's hop runs along the step, between the first and second rows behind the edge's own. A barrier for descending counts from the lowest site at the brink, or from the terrace's if the brink has none. An Ehrlich–Schwoebel barrier is the descent's saddle less that of the terrace's hop. In an exchange the adatom takes the place of an atom of the edge, and pushes it out to the step's foot. Exchange on the terrace and along the foot isn't covered, though on some (100) faces it is the terrace's easier move.", "energies_eV": {"barrier for hopping on the terrace": {"RPBE": 0.064, "r²SCAN+rVV10": 0.05}, "barrier for hopping along the step's foot": {"RPBE": 0.338, "r²SCAN+rVV10": 0.338}, "barrier for descending by a hop": {"RPBE": 0.557, "r²SCAN+rVV10": 0.751}, "Ehrlich–Schwoebel barrier, by a hop": {"RPBE": 0.485, "r²SCAN+rVV10": 0.65}, "barrier for descending by exchange": {"RPBE": 0.388, "r²SCAN+rVV10": 0.243}, "Ehrlich–Schwoebel barrier, by exchange": {"RPBE": 0.316, "r²SCAN+rVV10": 0.142}, "energy at the step's foot, from the terrace": {"RPBE": -0.675, "r²SCAN+rVV10": -0.746}, "adsorption energy at the step's foot": {"RPBE": -3.969, "r²SCAN+rVV10": -4.67}}, "rates_per_second": {"about": "At 25, 100, 250 and 400 °C, for crossing one copy of that saddle from the site that its barrier counts from, by transition-state theory with no tunnelling or recrossing. Every method takes RPBE's prefactors, which treat the adatom alone, on a held slab, as a quantum harmonic oscillator. The prefactors haven't been checked against measurements, and an error of 0.1 eV in a barrier changes a rate 49-fold at 25 °C and 5.6-fold at 400 °C.", "hopping on the terrace": {"prefactor": "1.2e12, 1.2e12, 1.2e12, 1.2e12 (from vibrations of 1.6, 1.9 and 4.7 THz at the site, and 2.4 and 4.8 THz across the saddle)", "RPBE": "1.0e11, 1.7e11, 3.0e11, 4.1e11", "r²SCAN+rVV10": "1.8e11, 2.6e11, 4.1e11, 5.2e11"}, "hopping along the step's foot": {"prefactor": "2.3e12, 2.3e12, 2.3e12, 2.3e12 (from vibrations of 2.1, 3.0 and 3.9 THz at the site, and 2.5 and 4.1 THz across the saddle)", "RPBE": "4.5e6, 6.3e7, 1.3e9, 6.8e9", "r²SCAN+rVV10": "4.5e6, 6.3e7, 1.3e9, 6.8e9"}, "descending by a hop": {"prefactor": "1.3e12, 1.3e12, 1.3e12, 1.3e12 (from vibrations of 1.5, 1.9 and 4.7 THz at the site, and 2.3 and 4.7 THz across the saddle)", "RPBE": "4.8e2, 3.8e4, 5.4e6, 8.5e7", "r²SCAN+rVV10": "2.5e-1, 9.0e1, 7.3e4, 3.0e6"}, "descending by exchange": {"prefactor": "1.2e12, 1.2e12, 1.2e12, 1.2e12 (assumed to be that for hopping on the terrace, so these rates may be tenfold off or more)", "RPBE": "3.4e5, 7.1e6, 2.2e8, 1.5e9", "r²SCAN+rVV10": "9.6e7, 6.4e8, 5.6e9, 1.9e10"}}, "sites_and_saddles_in_RPBE": {"terrace site": {"nearest_neighbours_A": "2 Co at 2.54, 1 Co at 2.57", "distance_beyond_the_edge's_row_A": -2.77, "height_over_the_edge's_row_A": 2.12, "most_displaced_atom_of_the_slab": "Co, by 0.07 Å", "adatom's_Bader_charge_e": 0.06, "adatom's_Hirshfeld_moment_muB_along_the_top_layer's": -0.16, "change_in_the_work_function_eV": -0.03, "atoms_around_the_adatom_A": "Sb 0.00 0.00 0.00; Co 1.31 1.12 -1.86; Co -1.31 1.12 -1.86; Co 0.00 -1.08 -2.34; Co 0.00 3.17 -1.42; Co 2.51 -1.02 -2.33; Co -2.51 -1.02 -2.33; Co 0.00 0.82 -3.94"}, "saddle on the terrace": {"energy_over_the_terrace_site_eV": 0.064, "nearest_neighbours_A": "1 Co at 2.48, 1 Co at 2.50, 1 Co at 2.91, 1 Co at 2.92", "distance_beyond_the_edge's_row_A": -3.17, "height_over_the_edge's_row_A": 2.12, "most_displaced_atom_of_the_slab": "Co, by 0.13 Å", "adatom's_Bader_charge_e": 0.04, "adatom's_Hirshfeld_moment_muB_along_the_top_layer's": -0.11, "change_in_the_work_function_eV": -0.04, "adatom's_rough_share_of_the_motion_along_the_path": 0.98, "atoms_around_the_adatom_A": "Sb 0.00 0.00 0.00; Co 0.67 1.59 -1.79; Co -0.69 -0.70 -2.30; Co 1.82 -0.62 -2.18; Co -1.87 1.45 -1.71; Co -0.64 3.61 -1.35; Co 3.15 1.48 -1.79; Co 0.60 -2.77 -2.74; Co -3.18 -0.64 -2.26; Co -0.64 1.22 -3.85"}, "site at the brink": {"energy_over_the_terrace_site_eV": -0.008, "nearest_neighbours_A": "2 Co at 2.54, 1 Co at 2.60", "distance_beyond_the_edge's_row_A": -1.47, "height_over_the_edge's_row_A": 2.14, "most_displaced_atom_of_the_slab": "Co, by 0.05 Å", "adatom's_Bader_charge_e": 0.03, "adatom's_Hirshfeld_moment_muB_along_the_top_layer's": -0.13, "change_in_the_work_function_eV": 0.02, "atoms_around_the_adatom_A": "Sb 0.00 0.00 0.00; Co -1.29 -0.19 -2.18; Co 1.29 -0.19 -2.18; Co 0.00 1.93 -1.74; Co 0.00 -2.28 -2.64; Co 2.51 1.91 -1.74; Co -2.51 1.91 -1.74"}, "saddle of the descent by a hop": {"energy_over_the_terrace_site_eV": 0.549, "nearest_neighbours_A": "2 Co at 2.45", "distance_beyond_the_edge's_row_A": 0.97, "height_over_the_edge's_row_A": 1.87, "most_displaced_atom_of_the_slab": "Co, by 0.04 Å", "adatom's_Bader_charge_e": 0.04, "adatom's_Hirshfeld_moment_muB_along_the_top_layer's": -0.23, "change_in_the_work_function_eV": 0.07, "adatom's_rough_share_of_the_motion_along_the_path": 0.98, "atoms_around_the_adatom_A": "Sb 0.00 0.00 0.00; Co 1.29 -0.53 -2.02; Co -1.29 -0.53 -2.02; Co 0.00 -2.61 -2.46; Co 1.26 1.39 -3.53; Co -1.27 1.39 -3.53; Co 0.00 -0.75 -4.08"}, "saddle of the descent by exchange": {"energy_over_the_terrace_site_eV": 0.38, "nearest_neighbours_A": "1 Co at 2.55, 1 Co at 2.57, 1 Co at 2.67, 1 Co at 2.74", "distance_beyond_the_edge's_row_A": -0.53, "height_over_the_edge's_row_A": 1.68, "most_displaced_atom_of_the_slab": "Co, by 1.29 Å, with its neighbours 1 Co at 2.22, 1 Co at 2.30, 1 Sb at 2.55, 2 Co at 2.59 Å", "adatom's_Bader_charge_e": -0.11, "adatom's_Hirshfeld_moment_muB_along_the_top_layer's": -0.05, "change_in_the_work_function_eV": 0.04, "adatom's_rough_share_of_the_motion_along_the_path": 0.23, "atoms_around_the_adatom_A": "Sb 0.00 0.00 0.00; Co -0.94 1.97 -1.32; Co 1.04 -1.30 -1.95; Co -1.50 -1.15 -1.89; Co 2.15 0.85 -1.47; Co -2.94 0.85 -1.49; Co 0.98 0.68 -3.52; Co -1.49 0.71 -3.51; Co -0.25 -3.31 -2.45"}, "site at the step's foot": {"energy_over_the_terrace_site_eV": -0.675, "nearest_neighbours_A": "1 Co at 2.64, 2 Co at 2.66, 2 Co at 2.69", "distance_beyond_the_edge's_row_A": 2.31, "height_over_the_edge's_row_A": 0.3, "most_displaced_atom_of_the_slab": "Co, by 0.06 Å", "adatom's_Bader_charge_e": -0.02, "adatom's_Hirshfeld_moment_muB_along_the_top_layer's": -0.1, "change_in_the_work_function_eV": 0.04, "atoms_around_the_adatom_A": "Sb 0.00 0.00 0.00; Co 0.00 1.87 -1.86; Co -1.28 -2.19 -0.80; Co 1.28 -2.19 -0.80; Co -1.30 -0.28 -2.34; Co 1.30 -0.28 -2.34; Co -2.52 1.85 -1.90; Co 2.52 1.85 -1.90; Co 0.00 -2.42 -2.87"}, "saddle along the step's foot": {"energy_over_the_terrace_site_eV": -0.337, "nearest_neighbours_A": "1 Co at 2.55, 1 Co at 2.64, 1 Co at 2.68, 1 Co at 2.69", "distance_beyond_the_edge's_row_A": 2.67, "height_over_the_edge's_row_A": 0.21, "most_displaced_atom_of_the_slab": "Co, by 0.15 Å", "adatom's_Bader_charge_e": 0.0, "adatom's_Hirshfeld_moment_muB_along_the_top_layer's": -0.07, "change_in_the_work_function_eV": 0.02, "adatom's_rough_share_of_the_motion_along_the_path": 0.92, "atoms_around_the_adatom_A": "Sb 0.00 0.00 0.00; Co 0.00 -0.67 -2.46; Co 0.00 -2.52 -0.80; Co -1.27 1.47 -1.85; Co 1.27 1.47 -1.85; Co -2.51 -0.63 -2.29; Co 2.52 -0.63 -2.29; Co -2.50 -2.54 -0.79; Co 2.51 -2.54 -0.79; Co 0.00 3.59 -1.43; Co -1.26 -2.78 -2.86; Co 1.26 -2.78 -2.86"}}, "clean_surface": {"work_function_eV": {"RPBE": 4.43, "r²SCAN+rVV10": 4.72}, "largest_Hirshfeld_moment_of_an_atom_muB": {"RPBE": 1.9, "r²SCAN+rVV10": 2.0}}, "free_atom": {"moment_muB": {"RPBE": 3.0, "r²SCAN+rVV10": 3.0}}, "run_times": ["r²SCAN+rVV10 relaxation of a bulk metal in the DFT code (2 atoms): 14 s on 8 vCPUs (AMD EPYC).", "r²SCAN+rVV10 relaxation of a clean slab (108 atoms): 966 s on 16 vCPUs (AMD EPYC).", "RPBE relaxation of a bulk metal in the DFT code (2 atoms): 13 s on 8 vCPUs (AMD EPYC).", "RPBE relaxation of a clean slab, 2 runs (108 atoms): 85 to 356 s each on 16 vCPUs (AMD EPYC).", "search for sites and paths on the learned potential PET-OMat-S v1.0.0 (109 atoms): 180 s on 8 vCPUs (AMD EPYC).", "RPBE single points that steer the search in the DFT code, 5 runs (109 atoms): 204 to 529 s each on 16 vCPUs (AMD EPYC, Intel Xeon).", "search for sites and paths on the learned potential PET-OMat-S v1.0.0, corrected to the DFT points so far, 6 runs (109 atoms): 164 to 646 s each on 8 vCPUs (AMD EPYC, Intel Xeon).", "RPBE points that settle a minimum, and its search for lower states, in the DFT code, 4 runs (109 atoms): 373 to 830 s each on 16 vCPUs (AMD EPYC, Intel Xeon).", "RPBE points that settle a saddle, and its search for lower states, in the DFT code, 4 runs (109 atoms): 402 to 1,586 s each on 16 vCPUs (AMD EPYC, Intel Xeon).", "RPBE single point of a clean slab, with the search for lower states, in the DFT code (108 atoms): 339 s on 16 vCPUs (AMD EPYC).", "RPBE states of a free atom in the DFT code (1 atoms): 14 s on 8 vCPUs (AMD EPYC).", "RPBE single points for the adatom's vibrations in the DFT code, 6 runs (109 atoms): 841 to 1,143 s each on 16 vCPUs (AMD EPYC 9755, Intel Xeon).", "r²SCAN+rVV10 single point of a clean slab, with the search for lower states, in the DFT code (108 atoms): 1,022 s on 16 vCPUs (AMD EPYC).", "r²SCAN+rVV10 states of a free atom in the DFT code (1 atoms): 122 s on 8 vCPUs (AMD EPYC).", "r²SCAN+rVV10 points that settle a minimum, and its search for lower states, in the DFT code, 3 runs (109 atoms): 471 to 2,055 s each on 32 vCPUs (AMD EPYC, Intel Xeon).", "r²SCAN+rVV10 points that settle a saddle, and its search for lower states, in the DFT code, 4 runs (109 atoms): 844 to 1,371 s each on 32 vCPUs (AMD EPYC).", "r²SCAN+rVV10 single points that steer the search in the DFT code, 2 runs (109 atoms): 400 to 742 s each on 16 vCPUs (Intel Xeon, Intel Xeon 6975P-C).", "r²SCAN+rVV10 points that settle a minimum, and its search for lower states, in the DFT code (109 atoms): 3,860 s on 16 vCPUs (Intel Xeon)."]}